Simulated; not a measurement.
{"formula": "AlTa3N4", "space_group": "Pm-3m", "property": "vacancy", "of": {"defect": "Al vacancy", "charge": 0}, "method": {"name": "r²SCAN supercell, relaxed in a fixed cell", "program": "dft", "known_error": "In 25 pure metals the vacancy's energy was 0.3 eV from the measured one on average and up to 1.1 eV off; no alloy or metallic compound was checked, and of magnetic compounds only two oxides, whose O vacancies were 0.3 and 0.9 eV too high."}, "notes": ["The values leave out spin–orbit coupling."], "structure": {"cell": {"a": 4.356}, "sites": [["Al", "1a", 0, 0, 0], ["Ta", "3c", 0, 0.5, 0.5], ["N", "1b", 0.5, 0.5, 0.5], ["N", "3d", 0.5, 0, 0]], "relaxed_in": "r²SCAN", "starting_structure": "an ordered model of a disordered alloy, made by putting other elements into a structure from the Materials Project or the Crystallography Open Database and relaxing it with the learned potential PET-OMat"}, "values": {"formation_energy_with_its_atom_put_in_its_element_eV": null, "element_as": null, "change_of_net_moment_muB": null}, "ground_state": {"method": "r²SCAN", "program": "dft", "energy_above_hull_meV_per_atom": 570, "magnetic_order": "none"}, "notes_on_the_results": {"notes": ["Its energy isn't settled. The crystal itself has a lower form, into which the defect lets it relax. With the atom put back, the supercell of 72 atoms relaxes to 132 meV per atom under the crystal, or 9.53 eV in all. There N has moved furthest, by 0.67 Å, and to within 0.1 Å the space group is R-3. The electrons or holes that it frees crowd the bands of so small a supercell, which can make its energy far too high. In a supercell of 72 atoms that repeats every 9.7 Å, the calculation gave −1.63 eV for the vacancy, against fcc Al (space group Fm-3m). The vacancy is set against the supercell relaxed without it, which lies 9.53 eV under the undistorted crystal. A lone vacancy's energy in this crystal may be very different, so nothing here counts as a value. A learned potential (PET-OMat) finds the crystal itself ready to distort, as DFT does, so DFT started from the undistorted crystal. Other minima weren't looked for, and one may be lower."]}, "run_times": {"this_property": ["The learned potential PET-OMat, relaxations of a supercell with a vacancy (71 atoms, 1 defect position): 38 s on 16 vCPUs (AMD EPYC).", "r²SCAN relaxation in a fixed cell, 2 runs (3×3×3 k-mesh): 35 s (71 atoms, 11 steps) and 35 s (72 atoms, 12 steps) on 16 vCPUs (AMD EPYC).", "r²SCAN single point, 5 runs: from 23 s (71 atoms, 3×3×3 k-mesh, spin-polarised) to 72 s (71 atoms, 6×6×6 k-mesh) on 16 vCPUs (AMD EPYC), summing to 3.4 min.", "r²SCAN single point (8 atoms, 243 k-points): 15 s on 4 vCPUs (AMD EPYC).", "Together these used 84 vCPU-minutes.", "Its runs, timed or not, include those on the perfect crystal, but not any shared ones behind its element's energy."]}}